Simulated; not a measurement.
{"title": "A matched pair for the selective deposition of W: WF₆, with SiMe₂(NMe₂)₂ as the inhibitor, on TiN(100) and on SiO₂", "precursor": "WF₆ [tungsten hexafluoride]", "inhibitor": "SiMe₂(NMe₂)₂ [bis(dimethylamino)dimethylsilane]", "co-reactant": "H₂ [hydrogen]", "series": ["Selective deposition: each precursor, after SiMe₂(NMe₂)₂ [bis(dimethylamino)dimethylsilane], on two surfaces. The first is bare TiN(100), and the second is amorphous SiO₂ with 4.1 OH per nm²", "Selective deposition: WF₆ [tungsten hexafluoride], after each inhibitor, on two surfaces. The first is bare TiN(100), and the second is amorphous SiO₂ with 4.1 OH per nm²"], "method": "Plane-wave PAW DFT, on periodic slabs. Learned potentials quenched any glass and proposed the poses and paths, and r²SCAN+rVV10 refined the lowest, so it gives the structures, bond lengths and charges. The other functionals' energies are single points on those structures, with hybrids only where the slab has a gap. A lower pose or path may exist, and only a few sorts of first reaction were searched. On a layer those were up to three sorts at what is left of the surface, and one attack on the inhibitor.", "known_errors": "Such calculations failed our test of whether they predict a measured selectivity. A kinetic rule, which we fixed beforehand, turned their energies into a call of growth on one surface, on the other, or with no selectivity. It was right for 22 of 50 published cases (44%), where always saying “no selectivity” is right for 25. Of the 25 selective cases it got 6 and had 3 backwards, and it called 9 of the other 25 selective. Where all the functionals agreed it was right for 19 of 38. On 24 further cases it got 11, as does that same guess. This tests the slabs, the energies and that rule together, and says nothing of any one energy's accuracy. The simpler comparisons of rates that are given here weren't tested themselves, and neither they nor the methods' agreement should be read as a forecast of whether or where a film grows. Each surface is one small, ideal patch, which is taken to stay as it is. A rate is that of the most reactive site that was found, however scarce, so a face with few such sites can seem as reactive as one with many. Steps, grain boundaries, dirt, later reactions, the precursor's decomposition in the gas and the growth of nuclei are left out, so a ratio of first steps' rates isn't a film's selectivity. This method's transition states missed our check against measurements: r²SCAN+rVV10 put 18 of 19, mostly of small molecules on silicon and metals, lower against the gas than experiments do, and was off by 0.38 eV on average (76% of their mean size, or 3.7 decades in a rate at 250 °C), and rev-vdW-DF2 by 0.30 eV (59%). A second check judged r²SCAN+rVV10's mean errors by pass marks that we fixed beforehand. Its measurements are mostly of small molecules, and its desorptions mostly of weakly bound ones, near 200 K. The 55 free-energy barriers to desorption from metals were 22% off, mostly too high, which passes, but is no better than guessing one value for all (rev-vdW-DF2 was 30% off, mostly too low, and misses). Without Au and Ag r²SCAN+rVV10's error is 32%, which would miss. The 31 on bare oxides and graphite were 18% off, which passes (rev-vdW-DF2 was 29% off, and misses). The 20 prefactors of desorption were 1.5 decades off, mostly too high, which only just passes, but is no better than guessing one value for all. The 16 free-energy barriers to a first reaction on metals were 26% off, mostly too low, which misses (rev-vdW-DF2 was 26% off, mostly too low, and misses). The 14 free-energy barriers to a layer's decomposition on metals were 51% off, mostly too high, which misses, and is no better than guessing one value for all (rev-vdW-DF2 was 50% off, and misses). The worst was four times too high, in a perfect layer that left its fragments no free site, and 3 more layers gave no value. The 10 chances that a precursor reacts at a collision were 4.2 decades off, too high in 8, which misses, and is no better than guessing one value for all (rev-vdW-DF2 was 4.0 decades off, too high in 8, and misses). About half of those references are our estimates from the dose that saturates a face, whereas the calculation is for its best site. The 12 chances that H₂ or CH₄ reacts at a collision with a metal were 1.6 decades off, too high in 12, which passes (rev-vdW-DF2 was 1.0 decades off, too high in 10, and passes). The 43 full layers' densities were 27% off, which misses. On metals the outcome was right for 42 of 43 molecules that react on heating, and 18 of 27 that leave whole, which misses. Another 5 of its slowest cases hadn't ended. No rate was checked for a precursor of Mo, Ru or Hf, on a native oxide, or for any precursor on a layer. The SiO₂ slab isn't in its lowest form. The values here count from the slab as it was prepared, unless they say otherwise.", "definitions": "Energies are electronic ones, in eV, with no zero-point term. A binding energy, a top and a reaction energy count from the surface and the molecule apart, and are negative where they lie lower. A reaction's top is its highest saddle, or what stands in for one, and its products may lie higher still. Its barrier is that top above the whole molecule's bound state, as it's given. No barrier was searched between that state and the gas or a path's start, so the desorption barrier is taken as the binding's size. A reaction's values are those of the site where its path was followed, and its product may lie lower at another. A table of the fastest reaction's rates takes each method's own fastest at each temperature. But on a layer each reaction's way in from the gas was followed too, and gives the top where it's the harder step. A layer's loss counts from the intact layer, with any co-reactant apart. It's that of one of the better-held molecules, so a weaker one may go sooner, and the last ones later. A method that has no value for it is given r²SCAN+rVV10's in the fates. Those and the uptakes are a freshly dosed layer's, before any co-reactant. A star marks what is bound to the surface, and ·H a molecule or ligand that has taken up a hydrogen.", "rates": {"about": "Rates are by transition-state theory, from each named method's energies on r²SCAN+rVV10's structures, with a value for each temperature. The spread is the range of the methods' logarithms. rev-vdW-DF2 and optB88-vdW are close kin, so their agreement shows little. Gases are ideal, with their translation, rigid rotation, symmetry number and spin. Calculated vibrations are r²SCAN+rVV10's harmonic ones, of the whole molecule and of the surface's light atoms that it engages. A small imaginary one counts as real, and any under 50 cm⁻¹ is raised to that. Vibrations from the clean face are r²SCAN+rVV10's harmonic ones for the same sort of state without the inhibitor, so they leave out any entropy that crowding takes. Estimated vibrations come from a rule of ours, which turns a gas's rigid motions into soft vibrations and is fitted to calculated ones, so their prefactors are only typical ones. On 919 calculated states, most of them outside that fit, it misses the free energy's thermal part by 12% on average (about 13-fold in a rate at 280 °C), and by far more with bulky ligands, so it's shifted to match a like calculated state where there is one. Every site is taken to cover 0.2 nm², to match the calculated one, to ignore its neighbours and to trap each molecule that strikes it while it's empty. Desorption follows from that by detailed balance. “At once” marks a constant over kT/h, about 10¹³ s⁻¹, where this theory fails and no spread is given. A reaction's rate is how fast an unreacted site is converted for good, if that were its only reaction. A product can fall back until its by-product leaves, or until a further step uses it up, which is assumed to take a second. Only the time that a site spends unreacted is counted, so a rate can exceed that step's. A layer's group that leaves as a molecule counts as lost only once it's in the gas. An H atom that splits off an arriving molecule on a metal is assumed not to return. The rate includes the wait for a molecule, so it can't exceed the collisions, and methods that all reach that limit may still differ on the barrier. Tunnelling, other conformers and a weakly bound molecule's free gliding are left out, so the spread isn't the whole error. These are single steps on an ideal face, and not rates of growth.", "celsius": [250, 400, 550], "pressures_Pa": {"precursor": 10, "inhibitor": 100, "co-reactant": 100}}, "surfaces": {"TiN(100)": {"is": "bare TiN(100)", "work_function_eV": {"r²SCAN+rVV10": 2.79}}, "SiO₂": {"is": "amorphous SiO₂ with 4.1 OH per nm²", "note": "This is one patch of 1.5 nm² of one glass, whose sites differ from each other and from other patches'. It has strained small rings, and hollows about 5 Å deep.", "slab's_band_edges_from_the_vacuum_eV": {"r²SCAN+rVV10": {"highest_filled": -8.15, "lowest_empty": -1.93}, "HSE06-D3(BJ)": {"highest_filled": -9.09, "lowest_empty": -1.75}}}}, "precursor_on_the_clean_surfaces": {"TiN(100)": {"cell": "1.16 nm², 104 atoms before the gas, 3×3 k-points and 570 eV", "whole_molecule": {"held_by": "1 bond between its W and the face's N and 4 bonds between its F and the face's Ti", "shortest_distances_Å": {"its W to the face's N": 2.05, "its F to the face's Ti": 2.03}, "its_most_stretched_bond": "W–F, by 13%", "bader_charge_of_the_bound_molecule_e": -1.38, "binding_energy_eV": {"r²SCAN+rVV10": -3.66, "rev-vdW-DF2": -2.94, "optB88-vdW": -3.18, "spread": "0.72 eV (20%)"}, "vibrations": "calculated", "desorption": {"log10_prefactor_per_second_at_400_C": 17.7, "log10_rate_constant_per_second": {"r²SCAN+rVV10": [-16.3, -8.7, -3.9], "rev-vdW-DF2": [-9.4, -3.3, 0.5], "optB88-vdW": [-11.7, -5.1, -1.0], "spread": [6.9, 5.4, 4.4]}}}, "fastest_reaction_by_r²SCAN+rVV10_at_400_C": {"equation": "WF₆ → WF₅* + F*", "sort": "scission of its W–F bond", "lengths_at_its_top_Å": {"W–F, parting": 2.82}, "bader_charge_of_the_gas's_atoms_at_its_end_e": -1.73, "barrier_eV": {"r²SCAN+rVV10": 0.54, "rev-vdW-DF2": 0.58, "optB88-vdW": 0.54, "spread": "0.04 eV (7%)"}, "top_eV": {"r²SCAN+rVV10": -3.12, "rev-vdW-DF2": -2.36, "optB88-vdW": -2.65, "spread": "0.76 eV (24%)"}, "reaction_energy_eV": {"r²SCAN+rVV10": -4.99, "rev-vdW-DF2": -4.08, "optB88-vdW": -4.39, "spread": "0.91 eV (18%)"}, "vibrations": "calculated", "log10_prefactor_per_second_at_400_C": 13.1}, "log10_rate_of_the_fastest_reaction_per_site_per_second": {"r²SCAN+rVV10": [4.1, 4.1, 4.0], "rev-vdW-DF2": [4.1, 4.1, 4.0], "optB88-vdW": [4.1, 4.1, 4.0], "spread": [0.0, 0.0, 0.0]}}, "SiO₂": {"cell": "1.45 nm², 101 atoms before the gas, 1×1 k-points and 570 eV", "whole_molecule": {"held_by": "1 hydrogen bond between its F and the face's H", "shortest_distances_Å": {"its F to the face's H": 2.2}, "bader_charge_of_the_bound_molecule_e": -0.03, "binding_energy_eV": {"r²SCAN+rVV10": -0.57, "rev-vdW-DF2": -0.43, "optB88-vdW": -0.65, "HSE06-D3(BJ)": -0.63, "ωB97M-V": -0.55, "spread": "0.22 eV (39%)"}, "vibrations": "calculated", "desorption": {"log10_prefactor_per_second_at_400_C": 15.4, "log10_rate_constant_per_second": {"r²SCAN+rVV10": [11.3, 12.2, 12.8], "rev-vdW-DF2": [12.6, "at once", "at once"], "optB88-vdW": [10.4, 11.6, 12.2], "HSE06-D3(BJ)": [10.6, 11.7, 12.4], "ωB97M-V": [11.5, 12.4, 12.9], "spread": [2.2, null, null]}}}, "fastest_reaction_by_r²SCAN+rVV10_at_400_C": {"equation": "O–H* + WF₆ → O–WF₅* + HF", "sort": "exchange of its F with the face's O–H", "lengths_at_its_top_Å": {"O–H, parting": 1.03, "H–F, forming": 1.39, "W–O, forming": 2.04}, "barrier_eV": {"r²SCAN+rVV10": 0.52, "rev-vdW-DF2": 0.63, "optB88-vdW": 0.76, "HSE06-D3(BJ)": 0.72, "ωB97M-V": 0.64, "spread": "0.24 eV (46%)"}, "top_eV": {"r²SCAN+rVV10": -0.05, "rev-vdW-DF2": 0.2, "optB88-vdW": 0.11, "HSE06-D3(BJ)": 0.09, "ωB97M-V": 0.09, "spread": "0.25 eV"}, "reaction_energy_with_the_by_product_in_the_gas_eV": {"r²SCAN+rVV10": 0.13, "rev-vdW-DF2": 0.19, "optB88-vdW": 0.09, "HSE06-D3(BJ)": 0.04, "ωB97M-V": 0.08, "spread": "0.15 eV (115%)"}, "the_same_with_the_product_settled_to_a_lower_form_which_the_rates_do_not_use_eV": {"r²SCAN+rVV10": 0.02, "rev-vdW-DF2": 0.12, "optB88-vdW": 0.0, "HSE06-D3(BJ)": -0.03, "ωB97M-V": -0.05, "spread": "0.17 eV"}, "desorption_barrier_of_the_by_product_eV": {"r²SCAN+rVV10": 0.49, "rev-vdW-DF2": 0.43, "optB88-vdW": 0.45, "HSE06-D3(BJ)": 0.42, "ωB97M-V": 0.4, "spread": "0.09 eV (18%)"}, "vibrations": "calculated", "log10_prefactor_per_second_at_400_C": 10.5}, "log10_rate_of_the_fastest_reaction_per_site_per_second": {"r²SCAN+rVV10": [-0.7, -0.8, -0.8], "rev-vdW-DF2": [-3.1, -2.6, -2.3], "optB88-vdW": [-2.2, -1.9, -1.8], "HSE06-D3(BJ)": [-2.0, -1.8, -1.7], "ωB97M-V": [-2.1, -1.9, -1.7], "spread": [2.4, 1.8, 1.5]}, "other_reactions": [{"equation": "WF₆ → WF₅* + F*, opening one of the face's Si–O bonds", "r²SCAN+rVV10": {"top_eV": 0.28, "reaction_energy_eV": -1.06}, "notes_on_the_results": {"doubts": ["At 400 °C its product mostly falls back."]}}]}}, "inhibitor_on_the_clean_surfaces": {"TiN(100)": {"cell": "1.16 nm², 104 atoms before the gas, 3×3 k-points and 510 eV", "whole_molecule": {"held_by": "2 bonds between its N and the face's Ti", "shortest_distances_Å": {"its N to the face's Ti": 2.5}, "its_most_stretched_bond": "Si–N, by 4%", "bader_charge_of_the_bound_molecule_e": -0.07, "binding_energy_eV": {"r²SCAN+rVV10": -1.43, "rev-vdW-DF2": -1.17, "optB88-vdW": -1.4, "spread": "0.26 eV (18%)"}, "vibrations": "calculated", "desorption": {"log10_prefactor_per_second_at_400_C": 20.2, "log10_rate_constant_per_second": {"r²SCAN+rVV10": [7.8, 10.6, 12.3], "rev-vdW-DF2": [10.3, 12.5, "at once"], "optB88-vdW": [8.2, 10.9, 12.6], "spread": [2.5, 1.9, null]}}}, "fastest_reaction_by_r²SCAN+rVV10_at_400_C": {"equation": "SiMe₂(NMe₂)₂ → SiMe₂(NMe₂)* + NMe₂*", "doubts": ["Some of these results are doubtful; see the notes after them."], "sort": "scission of its Si–NMe₂ bond", "lengths_at_its_top_Å": {"Si–N, parting": 2.28}, "bader_charge_of_the_gas's_atoms_at_its_end_e": 0.17, "barrier_eV": {"r²SCAN+rVV10": 0.98, "rev-vdW-DF2": 0.99, "optB88-vdW": 1.02, "spread": "0.04 eV (4%)"}, "top_eV": {"r²SCAN+rVV10": -0.45, "rev-vdW-DF2": -0.18, "optB88-vdW": -0.37, "spread": "0.27 eV (60%)"}, "reaction_energy_eV": {"r²SCAN+rVV10": -1.52, "rev-vdW-DF2": -1.19, "optB88-vdW": -1.42, "spread": "0.33 eV (22%)"}, "vibrations": "calculated", "log10_prefactor_per_second_at_400_C": 11.1, "notes_on_the_results": {"doubts": ["By r²SCAN+rVV10 at 400 °C its product mostly falls back, so its rate rests on the assumed further step, and would be higher if that is quicker.", "Its reaction energy is that of a lower form of the product, to which no way was calculated."]}}, "other_reactions": [{"equation": "SiMe₂(NMe₂)₂ → C₆H₁₇N₂Si* + H*, by C–H scission, with the H going to the face's N", "r²SCAN+rVV10": {"top_eV": -0.13, "reaction_energy_eV": -0.26}, "notes_on_the_results": {"doubts": ["At 400 °C its product mostly falls back."]}}, {"equation": "SiMe₂(NMe₂)₂ → C₆H₁₇N₂Si* + H*, by C–H scission, on the face's metal atoms", "r²SCAN+rVV10": {"top_eV": 0.14, "reaction_energy_eV": -1.25}}]}, "SiO₂": {"cell": "1.45 nm², 101 atoms before the gas, 1×1 k-points and 540 eV", "whole_molecule": {"held_by": "2 hydrogen bonds between its N and the face's H", "shortest_distances_Å": {"its N to the face's H": 1.6}, "bader_charge_of_the_bound_molecule_e": 0.17, "binding_energy_eV": {"r²SCAN+rVV10": -1.3, "rev-vdW-DF2": -1.23, "optB88-vdW": -1.45, "HSE06-D3(BJ)": -1.28, "ωB97M-V": -1.21, "spread": "0.24 eV (18%)"}, "vibrations": "calculated", "desorption": {"log10_prefactor_per_second_at_400_C": 20.0, "log10_rate_constant_per_second": {"r²SCAN+rVV10": [8.5, 11.1, 12.7], "rev-vdW-DF2": [9.1, 11.5, 13.1], "optB88-vdW": [7.0, 9.9, 11.8], "HSE06-D3(BJ)": [8.6, 11.2, 12.8], "ωB97M-V": [9.3, 11.7, 13.2], "spread": [2.3, 1.8, 1.4]}}}, "fastest_reaction_by_r²SCAN+rVV10_at_400_C": {"equation": "O–H* + SiMe₂(NMe₂)₂ → O–SiMe₂(NMe₂)* + HNMe₂", "sort": "exchange of its NMe₂ with the face's O–H", "lengths_at_its_top_Å": {"O–H, parting": 1.95, "H–N, forming": 1.02, "Si–O, forming": 2.2}, "barrier_eV": {"r²SCAN+rVV10": 0.5, "rev-vdW-DF2": 0.55, "optB88-vdW": 0.45, "HSE06-D3(BJ)": 0.6, "ωB97M-V": 0.35, "spread": "0.25 eV (50%)"}, "top_eV": {"r²SCAN+rVV10": -0.8, "rev-vdW-DF2": -0.68, "optB88-vdW": -0.99, "HSE06-D3(BJ)": -0.69, "ωB97M-V": -0.86, "spread": "0.31 eV (39%)"}, "desorption_barrier_of_the_by_product_eV": {"r²SCAN+rVV10": 0.41, "rev-vdW-DF2": 0.37, "optB88-vdW": 0.54, "HSE06-D3(BJ)": 0.41, "ωB97M-V": 0.45, "spread": "0.17 eV (41%)"}, "vibrations": "calculated", "log10_prefactor_per_second_at_400_C": 11.3}}}, "inhibitor_layers": {"TiN(100)": {"form": "a layer of SiC₄H₁₂N and C₂H₆N from SiMe₂(NMe₂)₂, held by Si–N and N–Ti bonds (SiMe₂(NMe₂)₂ → SiC₄H₁₂N* + C₂H₆N*)", "molecules_in_the_cell": 2, "molecules_per_nm2": 1.1, "height_Å": 4.0, "bonds_to_the_face_of_its_largest_fragment": {"Si–N": {"for_each_molecule": 1.0, "mean_Å": 1.73}, "N–Ti": {"for_each_molecule": 1.0, "mean_Å": 2.36}}, "share_of_the_face_hidden_from_above": 0.72, "widest_opening_from_above_Å": 2.9, "widest_opening_with_one_missing_Å": 9.0, "energy_of_adding_the_first_eV": {"r²SCAN+rVV10": -1.53, "rev-vdW-DF2": -1.19, "optB88-vdW": -1.41, "spread": "0.34 eV (22%)"}, "loss_by_heat": {"equation": "C₄H₁₂NSi* → CH₃* + C₃H₉NSi*", "doubts": ["Only the scission of one of each molecule's Si–C bonds was searched. Its other bonds may part far sooner.", "Some of these results are doubtful; see the notes after them."], "top_eV": {"r²SCAN+rVV10": 1.71, "rev-vdW-DF2": 1.73, "optB88-vdW": 1.75, "spread": "0.04 eV (2%)"}, "reaction_energy_eV": {"r²SCAN+rVV10": 1.44, "rev-vdW-DF2": 1.49, "optB88-vdW": 1.44, "spread": "0.05 eV (3%)"}, "vibrations": "calculated and estimated", "log10_rate_of_crossing_its_top_per_molecule_per_second": {"r²SCAN+rVV10": [-3.3, 0.3, 2.7], "rev-vdW-DF2": [-3.5, 0.2, 2.5], "optB88-vdW": [-3.6, 0.1, 2.4], "spread": [0.3, 0.2, 0.3]}, "notes_on_the_results": {"doubts": ["By r²SCAN+rVV10 at 400 °C its product mostly falls back, so its rate of crossing is an upper limit on its decomposing by this path.", "In C₄H₁₂NSi* → CH₃* + C₃H₉NSi* nothing was followed to the gas. Its products lie where the path ended, which may be far above their lowest places. So the molecule may decompose nearly as fast as it crosses that top."]}}, "loss_by_H₂": {"equation": "C₄H₁₂NSi* + H₂ → C₄H₁₃NSi + H*", "top_eV": {"r²SCAN+rVV10": 2.3, "rev-vdW-DF2": 2.22, "optB88-vdW": 2.23, "spread": "0.08 eV (3%)"}, "reaction_energy_with_the_by_product_in_the_gas_eV": {"r²SCAN+rVV10": 2.09, "rev-vdW-DF2": 1.86, "optB88-vdW": 2.05, "spread": "0.23 eV (11%)"}, "vibrations": "calculated", "log10_rate_per_molecule_per_second": {"r²SCAN+rVV10": [-19.1, -14.0, -10.7], "rev-vdW-DF2": [-18.4, -13.4, -10.2], "optB88-vdW": [-18.4, -13.4, -10.2], "spread": [0.7, 0.6, 0.5]}, "notes_on_the_results": {"doubts": ["Bonds other than its own changed too, and the energies include that."]}}}, "SiO₂": {"form": "a layer of SiC₄H₁₂N from SiMe₂(NMe₂)₂, held by Si–O bonds, in place of some of the face's H (SiMe₂(NMe₂)₂ + H* → SiC₄H₁₂N* + C₂H₇N)", "molecules_in_the_cell": 3, "molecules_per_nm2": 2.1, "height_Å": 3.8, "bonds_to_the_face": {"Si–O": {"for_each_molecule": 1.0, "mean_Å": 1.68}}, "share_of_the_face_hidden_from_above": 0.74, "widest_opening_from_above_Å": 4.0, "widest_opening_with_one_missing_Å": 6.1, "face's_protons_left_in_the_cell": {"O–H": 3}, "energy_of_adding_the_first_eV": {"r²SCAN+rVV10": -1.47, "rev-vdW-DF2": -1.4, "optB88-vdW": -1.56, "HSE06-D3(BJ)": -1.49, "ωB97M-V": -1.41, "spread": "0.16 eV (11%)"}, "loss_by_heat": {"equation": "C₄H₁₂NOSi* + H* → C₄H₁₃NOSi", "doubts": ["Some of these results are doubtful; see the notes after them."], "top_eV": {"r²SCAN+rVV10": 2.06, "rev-vdW-DF2": 1.89, "optB88-vdW": 1.96, "HSE06-D3(BJ)": 2.03, "ωB97M-V": 2.03, "spread": "0.17 eV (8%)"}, "reaction_energy_with_the_by_product_in_the_gas_eV": {"r²SCAN+rVV10": 2.52, "rev-vdW-DF2": 2.26, "optB88-vdW": 2.59, "HSE06-D3(BJ)": 2.54, "ωB97M-V": 2.56, "spread": "0.33 eV (13%)"}, "vibrations": "calculated", "log10_rate_per_molecule_per_second": {"r²SCAN+rVV10": [-6.6, -2.2, 0.6], "rev-vdW-DF2": [-4.9, -0.9, 1.7], "optB88-vdW": [-5.7, -1.5, 1.2], "HSE06-D3(BJ)": [-6.3, -2.0, 0.8], "ωB97M-V": [-6.3, -1.9, 0.8], "spread": [1.7, 1.3, 1.1]}, "notes_on_the_results": {"doubts": ["Another proposed path, which might be lower, came to nothing in DFT.", "A path with a saddle 0.22 eV lower was passed over, for its poorer product or its other stages.", "The layer is crowded, in that its weakest molecule gains 0.5 eV less than a lone one in r²SCAN+rVV10. Any one molecule's loss can relieve that, so a fast loss may only thin the layer."]}}, "loss_by_H₂": {"equation": "C₄H₁₂NSi* + H₂ → C₄H₁₃NSi + H*", "doubts": ["Some of these results are doubtful; see the notes after them."], "top_eV": {"r²SCAN+rVV10": 2.58, "rev-vdW-DF2": 2.46, "optB88-vdW": 2.59, "HSE06-D3(BJ)": 2.54, "ωB97M-V": 2.76, "spread": "0.30 eV (12%)"}, "reaction_energy_with_the_by_product_in_the_gas_eV": {"r²SCAN+rVV10": 1.38, "rev-vdW-DF2": 1.21, "optB88-vdW": 1.52, "HSE06-D3(BJ)": 1.34, "ωB97M-V": 1.49, "spread": "0.31 eV (22%)"}, "vibrations": "calculated", "log10_rate_per_molecule_per_second": {"r²SCAN+rVV10": [-21.8, -16.1, -12.6], "rev-vdW-DF2": [-20.7, -15.3, -11.9], "optB88-vdW": [-21.9, -16.3, -12.7], "HSE06-D3(BJ)": [-21.4, -15.9, -12.3], "ωB97M-V": [-23.6, -17.5, -13.7], "spread": [2.9, 2.2, 1.8]}, "notes_on_the_results": {"doubts": ["The layer is crowded, in that its weakest molecule gains 0.5 eV less than a lone one in r²SCAN+rVV10. Any one molecule's loss can relieve that, so a fast loss may only thin the layer."]}}}}, "precursor_on_a_full_layer": {"TiN(100)": {"note": "These take the layer as given, though r²SCAN+rVV10 doesn't show it to stay at 400 or 550 °C.", "cell": "1.78 nm², with 214 atoms in the slab and its layer, 2×2 k-points and a cutoff of 570 eV", "not_searched": ["No further reaction was searched, since in the learned potential the precursor reacts freely with the face itself."], "whole_molecule": {"held_by": "bonding of its W to the face's N and bonding of its F to the face's Ti", "shortest_distances_Å": {"its F to the face's Ti": 2.03, "its W to the face's N": 2.1}, "height_of_its_W_above_the_undisturbed_layer's_highest_heavy_atom_Å": -0.9, "bader_charge_of_the_bound_molecule_e": -1.7, "binding_energy_eV": {"r²SCAN+rVV10": -3.47, "rev-vdW-DF2": -2.68, "optB88-vdW": -3.03, "spread": "0.79 eV (23%)"}, "vibrations": "estimated", "desorption": {"log10_prefactor_per_second_at_400_C": 17.9, "log10_rate_constant_per_second": {"r²SCAN+rVV10": [-14.9, -7.6, -3.0], "rev-vdW-DF2": [-7.3, -1.7, 1.9], "optB88-vdW": [-10.6, -4.3, -0.2], "spread": [7.6, 5.9, 4.9]}}}, "fastest_reaction_by_r²SCAN+rVV10_at_400_C": {"equation": "WF₆ → WF₅* + F*", "sort": "scission of its W–F bond", "lengths_at_its_top_Å": {"W–F, parting": 2.96}, "barrier_eV": {"r²SCAN+rVV10": 0.67, "rev-vdW-DF2": 0.69, "optB88-vdW": 0.65, "spread": "0.04 eV (6%)"}, "top_eV": {"r²SCAN+rVV10": -2.8, "rev-vdW-DF2": -1.99, "optB88-vdW": -2.38, "spread": "0.81 eV (29%)"}, "reaction_energy_eV": {"r²SCAN+rVV10": -4.66, "rev-vdW-DF2": -3.67, "optB88-vdW": -4.04, "spread": "0.99 eV (21%)"}, "vibrations": "from the clean face and estimated", "log10_prefactor_per_second_at_400_C": 13.3}, "log10_rate_of_the_fastest_reaction_per_site_per_second": {"r²SCAN+rVV10": [4.1, 4.1, 4.0], "rev-vdW-DF2": [4.1, 4.1, 4.0], "optB88-vdW": [4.1, 4.1, 4.0], "spread": [0.0, 0.0, 0.0]}}, "SiO₂": {"note": "These take the layer as given, though r²SCAN+rVV10 doesn't show it to stay at 550 °C.", "cell": "1.45 nm², with 152 atoms in the slab and its layer, 1×1 k-points and a cutoff of 570 eV", "whole_molecule": {"held_by": "no bond or hydrogen bond, going by distances", "shortest_distances_Å": {"its F to the face's Si": 3.15}, "height_of_its_W_above_the_undisturbed_layer's_highest_heavy_atom_Å": 0.1, "bader_charge_of_the_bound_molecule_e": -0.08, "binding_energy_eV": {"r²SCAN+rVV10": -0.44, "rev-vdW-DF2": -0.36, "optB88-vdW": -0.57, "HSE06-D3(BJ)": -0.46, "spread": "0.21 eV (48%)"}, "vibrations": "estimated", "desorption": {"log10_rate_constant_per_second": {"r²SCAN+rVV10": [12.7, "at once", "at once"], "rev-vdW-DF2": ["at once", "at once", "at once"], "optB88-vdW": [11.3, 12.3, 12.8], "HSE06-D3(BJ)": [12.4, 13.1, "at once"]}}}, "fastest_reaction_by_r²SCAN+rVV10_at_400_C": {"equation": "O–H* + WF₆ → O–WF₅* + HF", "sort": "exchange of its F with the face's O–H", "lengths_at_its_top_Å": {"O–H, parting": 1.18, "H–F, forming": 1.19, "W–O, forming": 1.98}, "barrier_eV": {"r²SCAN+rVV10": 1.04, "rev-vdW-DF2": 1.38, "optB88-vdW": 1.36, "HSE06-D3(BJ)": 1.37, "spread": "0.34 eV (33%)"}, "top_eV": {"r²SCAN+rVV10": 0.6, "rev-vdW-DF2": 1.02, "optB88-vdW": 0.79, "HSE06-D3(BJ)": 0.91, "spread": "0.42 eV (70%)"}, "reaction_energy_with_the_by_product_in_the_gas_eV": {"r²SCAN+rVV10": 0.17, "rev-vdW-DF2": 0.42, "optB88-vdW": 0.24, "HSE06-D3(BJ)": 0.33, "spread": "0.25 eV (147%)"}, "desorption_barrier_of_the_by_product_eV": {"r²SCAN+rVV10": 0.19, "rev-vdW-DF2": 0.04, "optB88-vdW": 0.1, "HSE06-D3(BJ)": 0.03, "spread": "0.16 eV (84%)"}, "vibrations": "calculated and from the clean face and estimated", "log10_prefactor_per_second_at_400_C": 10.5}, "log10_rate_of_the_fastest_reaction_per_site_per_second": {"r²SCAN+rVV10": [-7.3, -6.0, -5.1], "rev-vdW-DF2": [-11.3, -9.1, -7.6], "optB88-vdW": [-9.1, -7.4, -6.2], "HSE06-D3(BJ)": [-10.3, -8.3, -7.0], "spread": [4.0, 3.1, 2.5]}, "other_reactions": [{"equation": "WF₆ → WF₅* + F*", "doubts": ["Some of these results are doubtful; see the notes after them."], "r²SCAN+rVV10": {"top_eV": 1.05, "reaction_energy_eV": -0.7}, "notes_on_the_results": {"doubts": ["Its saddle wasn't followed down to the reactants and the products.", "Its product is a neutral WHOF₅ with no bond to the face or the layer, which could desorb. That wasn't calculated, so its rate isn't that of anything's staying, and leaves out any escape before that product falls back.", "The search drew one of the face's own O atoms 2.0 Å up in the products, and the energies include that. No barrier to that was calculated."]}}, {"equation": "O–[C₄H₁₂NSi]* + WF₆ → O–WF₅* + [C₄H₁₂NSi]F, where the inhibitor's group is in square brackets", "r²SCAN+rVV10": {"top_eV": 1.08, "reaction_energy_with_the_by_product_in_the_gas_eV": -0.35}}]}}, "precursor_on_a_layer_with_one_molecule_missing": {"TiN(100)": {"note": "These take the layer as given, though r²SCAN+rVV10 doesn't show it to stay at 400 or 550 °C.", "cell": "1.78 nm², with 187 atoms in the slab and its layer, 2×2 k-points and a cutoff of 570 eV", "not_searched": ["No further reaction was searched, since in the learned potential the precursor reacts freely with the face itself."], "whole_molecule": {"held_by": "bonding of its W to the face's N and bonding of its F to the face's Ti", "shortest_distances_Å": {"its F to the face's Ti": 2.04, "its W to the face's N": 2.08}, "height_of_its_W_above_the_undisturbed_layer's_highest_heavy_atom_Å": -0.9, "bader_charge_of_the_bound_molecule_e": -1.56, "binding_energy_eV": {"r²SCAN+rVV10": -3.99, "rev-vdW-DF2": -3.24, "optB88-vdW": -3.53, "spread": "0.75 eV (19%)"}, "vibrations": "estimated", "desorption": {"log10_prefactor_per_second_at_400_C": 17.9, "log10_rate_constant_per_second": {"r²SCAN+rVV10": [-19.9, -11.5, -6.2], "rev-vdW-DF2": [-12.7, -5.9, -1.6], "optB88-vdW": [-15.5, -8.1, -3.4], "spread": [7.2, 5.6, 4.6]}}}, "fastest_reaction_by_r²SCAN+rVV10_at_400_C": {"equation": "WF₆ → WF₅* + F*", "sort": "scission of its W–F bond", "lengths_at_its_top_Å": {"W–F, parting": 2.82}, "barrier_eV": {"r²SCAN+rVV10": 0.58, "rev-vdW-DF2": 0.6, "optB88-vdW": 0.56, "spread": "0.04 eV (7%)"}, "top_eV": {"r²SCAN+rVV10": -3.41, "rev-vdW-DF2": -2.64, "optB88-vdW": -2.98, "spread": "0.77 eV (23%)"}, "reaction_energy_eV": {"r²SCAN+rVV10": -5.09, "rev-vdW-DF2": -4.15, "optB88-vdW": -4.49, "spread": "0.94 eV (18%)"}, "vibrations": "from the clean face and estimated", "log10_prefactor_per_second_at_400_C": 13.3}, "log10_rate_of_the_fastest_reaction_per_site_per_second": {"r²SCAN+rVV10": [4.1, 4.1, 4.0], "rev-vdW-DF2": [4.1, 4.1, 4.0], "optB88-vdW": [4.1, 4.1, 4.0], "spread": [0.0, 0.0, 0.0]}}, "SiO₂": {"note": "These take the layer as given, though r²SCAN+rVV10 doesn't show it to stay at 550 °C.", "cell": "1.45 nm², with 135 atoms in the slab and its layer, 1×1 k-points and a cutoff of 570 eV", "whole_molecule": {"held_by": "no bond or hydrogen bond, going by distances", "shortest_distances_Å": {"its F to the face's H": 2.44}, "height_of_its_W_above_the_undisturbed_layer's_highest_heavy_atom_Å": -1.2, "bader_charge_of_the_bound_molecule_e": -0.03, "binding_energy_eV": {"r²SCAN+rVV10": -0.45, "rev-vdW-DF2": -0.32, "optB88-vdW": -0.58, "HSE06-D3(BJ)": -0.53, "spread": "0.26 eV (58%)"}, "vibrations": "estimated", "desorption": {"log10_rate_constant_per_second": {"r²SCAN+rVV10": [12.5, "at once", "at once"], "rev-vdW-DF2": ["at once", "at once", "at once"], "optB88-vdW": [11.2, 12.2, 12.8], "HSE06-D3(BJ)": [11.7, 12.6, 13.1]}}}, "fastest_reaction_by_r²SCAN+rVV10_at_400_C": {"equation": "O–H* + WF₆ → O–WF₅* + HF", "sort": "exchange of its F with the face's O–H", "lengths_at_its_top_Å": {"O–H, parting": 1.17, "H–F, forming": 1.19, "W–O, forming": 1.94}, "barrier_eV": {"r²SCAN+rVV10": 0.86, "rev-vdW-DF2": 1.11, "optB88-vdW": 1.17, "HSE06-D3(BJ)": 1.13, "spread": "0.31 eV (36%)"}, "top_eV": {"r²SCAN+rVV10": 0.41, "rev-vdW-DF2": 0.79, "optB88-vdW": 0.58, "HSE06-D3(BJ)": 0.6, "spread": "0.38 eV (93%)"}, "reaction_energy_with_the_by_product_in_the_gas_eV": {"r²SCAN+rVV10": 0.41, "rev-vdW-DF2": 0.54, "optB88-vdW": 0.33, "HSE06-D3(BJ)": 0.32, "spread": "0.22 eV (54%)"}, "desorption_barrier_of_the_by_product_eV": {"r²SCAN+rVV10": 0.26, "rev-vdW-DF2": 0.02, "optB88-vdW": 0.05, "HSE06-D3(BJ)": -0.03, "spread": "0.29 eV (112%)"}, "vibrations": "calculated and from the clean face and estimated", "log10_prefactor_per_second_at_400_C": 11.2, "notes_on_the_results": {"doubts": ["The search met a form of the layer that lies 0.30 eV below the one that it was given, and its energies count from that."]}}, "log10_rate_of_the_fastest_reaction_per_site_per_second": {"r²SCAN+rVV10": [-4.6, -3.7, -3.1], "rev-vdW-DF2": [-8.3, -6.6, -5.5], "optB88-vdW": [-6.3, -5.0, -4.2], "HSE06-D3(BJ)": [-6.5, -5.2, -4.3], "spread": [3.7, 2.9, 2.4]}, "other_reactions": [{"equation": "WF₆ → WF₅* + F*", "doubts": ["Some of these results are doubtful; see the notes after them."], "r²SCAN+rVV10": {"top_eV": 1.25, "reaction_energy_eV": -0.84}, "notes_on_the_results": {"doubts": ["Its product is a neutral WHOF₅ with no bond to the face or the layer, which could desorb. That wasn't calculated, so its rate isn't that of anything's staying, and leaves out any escape before that product falls back.", "The search met a form of the layer that lies 0.30 eV below the one that it was given, and its energies count from that."]}}, {"equation": "O–[C₄H₁₂NSi]* + WF₆ → O–WF₅* + [C₄H₁₂NSi]F, where the inhibitor's group is in square brackets", "r²SCAN+rVV10": {"top_eV": 1.52, "reaction_energy_with_the_by_product_in_the_gas_eV": 0.08}, "notes_on_the_results": {"doubts": ["The search met a form of the layer that lies 0.30 eV below the one that it was given, and its energies count from that."]}}], "notes_on_the_results": {"doubts": ["The search met a form of the layer that lies 0.30 eV below the one that it was given, and its energies count from that."]}}}, "comparison": {"about": "These are calculated steps on ideal slabs, and no forecast of whether or where a film grows, even where the methods agree. A rule that we built on such steps called 22 of 50 published cases of selective deposition rightly (44%), where always saying “no selectivity” gets 25. What follows comes from the same states as the rates above. The precursor's uptake is how often an empty site gains it for at least a second. Where the bound molecule stays that long, every collision is assumed to count, less any that a calculated saddle before that state turns back. Otherwise it's the collisions times the chance of its likeliest reaction that leaves its central atom there. It has a range where a product can fall back or carry that atom off, or where the whole molecule, if it ignored its neighbours, would fill most sites but leaves within a second, as the further step that uses that state up takes a second or no time. Where r²SCAN+rVV10 has a by-product leave within that second, its calculated exit is the further step, and gives no range. By our own criterion the inhibitor stays where a lone molecule takes the layer's form within 100 s at 100 Pa, and then can't return to the gas within a second. A form that loses an H to a metal, or an acidic one to a bare metallic nitride's N or a metal's adsorbed O (whose hop to the metal is assumed), stays instead unless it's over 0.2 eV uphill in free energy, with that H adsorbed or gone as H₂ at 0.1 Pa, and always where we lack the H's energy. The layer is then taken to be complete, unless heat removes one of its molecules, or takes one over the top of a scission on a metal (other than a β hydrogen's), within a second, which may only thin it, and the precursor then has no rate. Nor has it where a form that wouldn't last crosses such a top, or loses one of two fragments other than H, sooner than it returns to the gas. Otherwise, where no form stays the surface is taken to be clean, though a few molecules may still break there, and where only another form does, whose layer wasn't calculated, the precursor has no rate. A layer is full by our own cut-off on what a further molecule gains, and a missing molecule's site is as it was before the inhibitor came. Further bonds, cross-links and reactions of a molecule's leftover ligands are left out, and only a few sorts of loss were searched. A form that has given off a by-product is assumed not to return, though on a hydroxylated oxide it might, by taking a neighbouring OH's proton.", "the_inhibitor's_fate": {"TiN(100)": {"note": "These leave out a possible way of decomposing, which wasn't searched.", "r²SCAN+rVV10": ["stays", "doesn't stay", "doesn't stay"], "rev-vdW-DF2": ["doesn't stay", "doesn't stay", "doesn't stay"], "optB88-vdW": ["stays", "doesn't stay", "doesn't stay"]}, "SiO₂": {"r²SCAN+rVV10": ["stays", "stays", "thins or decomposes"], "rev-vdW-DF2": ["stays", "stays", "thins or decomposes"], "optB88-vdW": ["stays", "stays", "thins or decomposes"], "HSE06-D3(BJ)": ["stays", "stays", "thins or decomposes"], "ωB97M-V": ["stays", "stays", "thins or decomposes"]}}, "log10_of_the_precursor's_uptake_on_TiN(100)_over_that_on_SiO₂": {"without the inhibitor": {"r²SCAN+rVV10": [4.8, 4.9, 4.8], "rev-vdW-DF2": [7.2, 6.7, 6.4], "optB88-vdW": [6.3, 6.0, 5.8], "spread": [2.4, 1.8, 1.6]}}, "at_400_C": {"the inhibitor": "By r²SCAN+rVV10, on TiN(100) the inhibitor doesn't stay, and on SiO₂ it stays. On SiO₂ heat removes a better-held molecule of the layer in very roughly 10^2 s (C₄H₁₂NOSi* + H* → C₄H₁₃NOSi, +2.5 eV), which may only thin it, as it's crowded. What that leaves can differ from the calculated gap. On SiO₂ one more molecule would still lower the free energy, by up to 0.5 eV, so a real layer may be denser, and may block better. On SiO₂ each of its molecules keeps a reactive group on its Si, whose further reactions are left out.", "without the inhibitor": "By r²SCAN+rVV10, on TiN(100) the precursor binds by 3.7 eV and stays, and is assumed to be taken up at every collision, which is an upper limit, as any barrier on its way in is left out. On SiO₂ the precursor is taken up by reacting (O–H* + WF₆ → O–WF₅* + HF), at about 10^-1 s⁻¹. Its calculated uptake is at least tenfold faster on TiN(100) by all 3 methods."}}, "run_times": {"about": "Measured hours of all the calculations that this pair draws on, most of which other records share. A card is a GPU.", "programs": ["dft", "dft", "PET-MAD-S 1.6.0", "simple-dftd3 1.7"], "r²SCAN+rVV10": {"core_hours": 1418.05}, "rev-vdW-DF2": {"core_hours": 116.38}, "optB88-vdW": {"core_hours": 120.18}, "HSE06-D3(BJ)": {"core_hours": 48.96, "card_hours": 0.09}, "ωB97M-V": {"core_hours": 39.43, "card_hours": 0.13}, "searches, and other runs": {"core_hours": 643.76, "card_hours": 0.22}}}